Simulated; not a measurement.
{"formula": "BaZnV2O7", "space_group": "P2_1/c", "property": "Seebeck coefficient against doping and temperature", "of": {"carriers": "electrons"}, "method": {"name": "Boltzmann equation at a constant relaxation time, on r²SCAN's bands with spin–orbit coupling", "program": "The DFT code and BoltzTraP2 26.3.1", "known_error": "In our only tests with gaps over 1 eV in r²SCAN, on three oxides and TiCoSb, whose gaps reach 2.2 eV, it fell short of all 14 measured coefficients, typically by a third. Our checks add no k-points between the lines that a note describes, so a value can occasionally be off by several times what they show, above all where many bands cross near an edge, as in a supercell."}, "notes": ["Each mass is that of one parabolic band with as many electrons and the same conductivity or Seebeck coefficient.", "The values without an axis are for grains of all orientations side by side. In so low a symmetry the axes are the conductivity's principal ones, which are found anew at each doping and temperature.", "While one sign of carrier conducts, the coefficient depends on how the relaxation time changes with energy, and not on its length. The second set of values has scattering in proportion to the density of states, which in doped crystals missed measurements by more, nearly always falling short, and sometimes had the wrong sign.", "Doping only moves the Fermi level in the static crystal's bands, which is crude at 10²¹ per cm³. Phonon drag and polarons are left out, and whether the crystal can be so doped or so heated isn't calculated.", "The remaining notes are on the crystal's structure and ground state.", "In our tests on thirteen oxides of pentavalent V, the gap in r²SCAN was from 13% narrower than the measured one to 30% wider, and more often wider."], "caution": "Some of these results are doubtful; see the notes after them.", "values": {"net_doping_per_cm3": [1e+18, 1e+19, 1e+20, 1e+21], "seebeck_coefficient_microvolt_per_K": {"300 K": [-749, -550, -352, -156], "600 K": [-793, -594, -396, -195], "900 K": [-817, -619, -420, -220]}, "seebeck_coefficient_with_scattering_by_density_of_states_microvolt_per_K": {"300 K": [-724, -525, -327, -130], "600 K": [-774, -576, -377, -177], "900 K": [-805, -606, -408, -208]}, "seebeck_coefficient_by_axis_microvolt_per_K": {"best conducting": {"300 K": [-751, -552, -354, -157], "600 K": [-793, -594, -396, -194], "900 K": [-816, -618, -419, -218]}, "second": {"300 K": [-734, -535, -337, null], "600 K": [null, null, null, null], "900 K": [-833, -634, -436, null]}, "third": {"300 K": [null, null, null, null], "600 K": [null, null, null, null], "900 K": [null, null, null, null]}}, "conductivity_over_relaxation_time_1e18_per_ohm_m_s": {"300 K": [0.0047, 0.047, 0.47, 4.4], "600 K": [0.0032, 0.032, 0.32, 2.9], "900 K": [0.0022, 0.022, 0.22, 2.1]}, "conductivity_over_relaxation_time_by_axis_1e18_per_ohm_m_s": {"best conducting": {"300 K": [0.012, 0.12, 1.2, 11], "600 K": [0.0082, 0.082, 0.82, 7.5], "900 K": [0.0057, 0.057, 0.57, 5.3]}, "second": {"300 K": [0.0011, 0.011, 0.11, null], "600 K": [null, null, null, null], "900 K": [0.00052, 0.0052, 0.052, 0.48]}, "third": {"300 K": [null, null, null, null], "600 K": [null, null, null, null], "900 K": [null, null, null, null]}}, "fermi_level_above_the_conduction_band_bottom_eV": {"300 K": [-0.17, -0.11, -0.05, 0.02], "600 K": [-0.39, -0.27, -0.15, -0.03], "900 K": [-0.63, -0.45, -0.27, -0.09]}, "conductivity_mass_in_electron_masses": {"300 K": [6.0, 6.0, 6.0, 6.4], "600 K": [8.8, 8.8, 8.9, 9.7], "900 K": [13, 13, 13, 14]}, "seebeck_mass_in_electron_masses": {"300 K": [7.2, 7.2, 7.1, 6.4], "600 K": [5.1, 5.1, 5.0, 4.6], "900 K": [4.1, 4.1, 4.1, 3.8]}, "highest_power_factor_over_relaxation_time_1e10_W_per_m_K2_s": {"300 K": 11, "600 K": 11, "900 K": 9.9}, "doping_at_that_power_factor_per_cm3": {"300 K": 8e+20, "600 K": 1e+21, "900 K": 1e+21}, "seebeck_coefficient_at_that_power_factor_microvolt_per_K": {"300 K": -178, "600 K": -195, "900 K": -220}, "gap_of_these_bands_eV": 3.52}, "structure": {"cell": {"a": 5.561, "b": 15.182, "c": 8.762, "beta": 122.33}, "sites": [["Ba", "4e", 0.069, 0.2161, 0.353], ["Zn", "4e", 0.0728, 0.5494, 0.867], ["V", "4e", 0.4161, 0.0631, 0.2134], ["V", "4e", 0.4165, 0.6323, 0.6668], ["O", "4e", 0.2185, 0.1421, 0.7099], ["O", "4e", 0.2222, 0.5534, 0.1311], ["O", "4e", 0.2397, 0.053, 0.3216], ["O", "4e", 0.2694, 0.7156, 0.5234], ["O", "4e", 0.2976, 0.6369, 0.808], ["O", "4e", 0.312, 0.5268, 0.5581], ["O", "4e", 0.3495, 0.1616, 0.1201]], "relaxed_in": "r²SCAN", "starting_structure": "a calculated one from the Materials Project"}, "ground_state": {"method": "r²SCAN", "program": "dft", "energy_above_hull_meV_per_atom": 0, "magnetic_order": "none"}, "notes_on_the_results": {"notes": ["The electrons are so heavy that they may hop rather than move in bands, which the calculation assumes.", "The bands have a gap of 3.52 eV, against a gap of 3.52 eV without spin–orbit coupling.", "The sums count the calculated bands' states within 1.2 eV of the band edges, with BoltzTraP2's limit on the Fermi function's argument (fd._FD_XMAX) set to 60. For the second set, our script finds the mean squared velocity at each energy in bins of 0.005 meV, on up to eight randomly shifted k-meshes.", "BoltzTraP2 interpolated the bands from 198 k-points that symmetry leaves distinct, and misses further points near the edges by about 1 meV. The crystal's lattice planes lie up to 15.2 Å apart, so each k-point near a band edge was put on a line of 16 across the zone, at right angles to those planes. As a check, the sums were repeated with lines of half as many, and with a Fourier series that is smoother from one line to the next, each time with other random shifts. That changes the given tables of Seebeck coefficients and conductivities by 5% or less, with a coefficient's size taken as at least 86 μV/K and at most 500. Any that it changes by over 5%, or doesn't give, is null, as is an axis's coefficient wherever its conductivity is. So is any mass or power factor that rests on one, or itself changes by over 10%, or whose best doping isn't settled.", "The highest power factor is sought among the dopings of 10¹⁷ to 10²¹ per cm³ that give the coefficient the carriers' own sign, and leave the Fermi level within 0.5 eV of the gap. At 600 and 900 K it is still rising at one of those limits.", "The remaining notes are on the crystal's structure and ground state.", "Learned potentials relaxed some other structures of this formula and put them higher, and DFT didn't calculate them, so one may still be lower."]}, "run_times": {"this_property": ["r²SCAN+SOC single point with band energies, 2 runs (44 atoms, 18 k-points): 73 s (bands at 33 k-points) and 80 s (bands at 29 k-points) on 16 vCPUs (Intel Xeon).", "r²SCAN+SOC single point with band energies, 2 runs (44 atoms, 18 k-points, bands at 85 k-points): 5.3 to 8.3 min each on 16 vCPUs (Intel Xeon).", "BoltzTraP2, band interpolation and Boltzmann transport, 3 runs (44 atoms, 45 bands): from 33 s (110 irreducible k-points) to 51 s (198 irreducible k-points) on 4 vCPUs (AMD EPYC), summing to 2.1 min.", "Together these used 4.4 vCPU-hours."]}}